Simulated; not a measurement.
{"defect": "a dangling bond on Ga, backed by three N", "passivant": "Zn in place of the Ga", "place": "0.6 Å into the GaN from interface 1, the Ga face, (0001), of GaN under Si₃N₄", "stack": "Si₃N₄ on the polar faces of GaN", "series": ["one dangling bond's passivants (at H159, a dangling bond on Ga, backed by three N) in a stack of Si₃N₄ on the polar faces of GaN, by the passivant", "Zn in place of the Ga on the dangling bonds in a stack of Si₃N₄ on the polar faces of GaN"], "model": "The clean cell has 292 atoms and is 11.5 × 11.5 Å in the plane. It repeats 12 Å of GaN and 11 Å of amorphous Si₃N₄, with no vacuum. In the plane the GaN has r²SCAN's lattice constant (a = 3.184 Å). The film is one small network of about 3.0 g/cm³, which stands in for the glass. 10% of its atoms are H, which its band edges and permittivity leave out. Interface 1 has 13 Ga–N bonds to the film. Interface 2 has seven N–Si bonds to the film, with three threefold N atoms left unbonded to it. Both faces' bonding was chosen by counting electrons, to fill every bond and to offset the crystal's polarisation. In r²SCAN the highest filled level, which lies mostly on N in the film, is 0.4 eV over the channel's valence edge. The cell has one twofold N atom, five fourfold N atoms and one fivefold Si atom. The cell is one of 48 networks that were annealed by switching bonds under a model of springs, with 21 H atoms on chosen sorts of site. The learned potential PET-MAD relaxed the lowest, and r²SCAN chose among eight for a low energy, a clean gap, a small field in the channel and a usual density. The cell was aged until 47 anneals and pushes with PET-MAD proposed nothing that r²SCAN put 0.01 eV lower. r²SCAN then relaxed its atoms and its period. A real interface has many local structures, and this is only one.", "method": "Plane-wave PAW DFT in our DFT code, with waves that fade out about a cutoff of 510 eV and end at 561, the one k-point (¼, ¼, ¼) and 0.01 eV of Gaussian smearing. The meta-GGA r²SCAN and the screened hybrid HSE06 each relaxed all the atoms, at a fixed lattice. The learned potential PET-MAD, which knows no charge, relaxed 12 starts of the bare defect and 17 with the passivant, and proposed their forms. Rough neutral single points, and then the relaxed states' orbitals, suggested which charges could be stable with the Fermi level between about 0.0 and 4.8 eV on HSE06's scale below. No charge past ±4 was tried, nor past ±2 in a cell that differs from the clean one only by an O atom or an added H. r²SCAN relaxed the likeliest forms, and any that were built by rule, with the charge +1, 0 or −1 when bare and +2 or 0 with the passivant. HSE06 relaxed the lowest of them, and further starts. Each charge's lowest state was then solved again with a free spin and a search for lower electronic states. A charge counts only if it stays at the defect, and its periodic images are removed by this study's own solution of Komsa and Pasquarello's model for layered dielectrics. The single points are only of the charges that HSE06 holds. So small a cell can't show a shallow level. A layer's band edges are calculated apart, in the same functional on a k-mesh, and lined up by the potential at its inner atoms. They are the bulk material's, and lack a thin layer's confinement, though a monolayer's are those of the lone sheet. A crystal's have r²SCAN's shift from spin–orbit coupling, which nothing else has, and a glass's lie in the tails of its bands. No energy has vibrations or temperature.", "known_errors": "Against 10 measured activation energies of H₂'s reaction with dangling bonds and of the H's loss, with zero-point terms, HSE06 was 0.35 eV off on average (16% of their size). That missed our marks, but beat predicting no change between like cases. The others' mean misses were: HISS 0.36 eV (17%), r²SCAN 0.39 eV (18%). At the Si and Ge of a channel, its barriers counted from H₂ in the gas were on average 0.33 eV too low (21%), and its energies to free an H atom 0.48 eV too high (18%). Some of the measured barriers count from H₂ dissolved in the oxide, which could move that first error by 0.1 eV (6%) either way. Those are all in Si, SiGe, SiC or SiO₂, and no other material's, passivant's or step's energy was checked. r²SCAN's anharmonic X–H stretches were on average 2.6% from 12 measured ones, some of them on free surfaces. That failed our check, as it did no better between like cases than predicting no change. Against 10 measured levels of dangling bonds at Si and SiC under SiO₂, HSE06 was 0.58 eV off on average (28% of the gap). That failed our check, as it did no better between like cases than predicting no change. On Si its +1/0 levels were on average 0.31 eV too low (28%), and its 0/−1 levels 0.13 eV too high (12%). On SiC those of a C adatom over a second-layer C, which may not be the measured centre, were 2.01 eV too high (62%). On the hollow site, which was tried afterwards, its +1/0 level was 0.43 eV too low (13%), and its 0/−1 level 0.92 eV too high (28%). Against 46 measured levels of main-group defects in bulk crystals, placed in the middle of such stacks' channels, HSE06 gave a value for 43, and was 0.13 eV off on average (7% of the gap). That missed our marks, but beat predicting no change between like cases. Against 24 measured levels of transition metals placed likewise, HSE06 was 0.18 eV off on average (13% of the gap). That passed our check. Against 9 measured levels in insulators, which are less surely assigned, HSE06 gave a value for 7, and was 0.54 eV off on average (8% of the insulator's calculated gap), mostly too low. That missed our marks, but beat predicting no change between like cases. Against 36 measured valence offsets at insulators, HSE06 was 0.73 eV off on average (36% of their size), mostly too low. That missed our marks, but beat predicting no change between like cases. HSE06's isotropic hyperfine couplings were a median of 22% from 9 measured ones. That missed our marks, but beat predicting no change between like cases. This stack's HSE06 barrier for holes from amorphous Si₃N₄ into GaN, at its (0001) face, is 0.10 eV (23%) over the median of 4 laboratories' measurements, which span 1.6 eV. This stack's HSE06 barrier for holes from GaN into amorphous Si₃N₄, at its (000-1) face, is 0.51 eV (11% of the latter layer's calculated gap) under the median of 2 laboratories' measurements. At the nitride's K centre (a dangling bond on Si with three N behind it), HSE06 had the neutral's spin on that Si, as measured, at 6 of 6 sites, and the measured negative U at 2 of 6 sites (with no value at 1). The mean of its two levels was 1.22 eV too low (27% of the gap). This is no independent check. A 4×4 k-mesh moved r²SCAN's formation energies of seven defects by up to 0.03 eV (about 1%) in a stack on Si that is 12 Å wide, and a Si vacancy's by 0.18 eV (about 5%) in one of 11 Å. The search for forms had one round unless the method says two, and it can miss a lower one, above all in a glass. After one round, a harder search put some charge over 0.1 eV lower in r²SCAN in 18 of 70 random defects, by 0.55 eV on average (19% of those formation energies) and up to 1.3. After two, a third round did so in 8 of 50 others, by 0.47 eV on average (23% of those formation energies) and up to 1.0. A state with fewer than two unpaired electrons had our DFT code's light search for lower electronic states, and its standard one lowered none of 180 such states. In 139 defects, VASP's r²SCAN levels on the same structures differed by 0.02 eV on average (0.8% of the first layer's HSE06 gap). In 73 cases drawn at random, a wider search from another seed found a passivated form over 0.1 eV lower in r²SCAN for 21, by up to 3.44 eV (74% of its binding energy). In 69 cases, VASP's r²SCAN binding energy on the same structures differed by 0.03 eV on average (0.5%).", "notes": ["In HSE06 the valence band of amorphous Si₃N₄ reaches into the gap of GaN, to 0.53 eV, so a level or a Fermi level under that lies in that band.", "With the passivant: Other charges were tried only in r²SCAN, which gave none that HSE06 took up. This cell can't show a shallow level."], "conventions": "Edges, levels and orbitals count from each functional's own valence edge of GaN, where that layer comes nearest to the bare defect. A built-in field makes that edge vary with depth, which moves any energy that changes the charge. A binding energy is what it takes to remove the passivant, and a reaction energy is negative where passivation gives energy off. A solid element has its r²SCAN structure, a dense k-mesh, and no spin unless it's Cr, Mn, Fe, Co or Ni. A hybrid's energy for a metal is a doubtful zero, as the program often warned there of an unstable state, and its search lowered Co and Ni by 0.1 to 0.3 eV an atom. An energy at an edge or at mid-gap has the Fermi level there in GaN, and each defect in its lowest held charge. Atoms keep their numbers in the clean stack, added ones follow those, and z runs across the layers. Each near atom is at its periodic image nearest the defect, so a bond may cross the cell's edge. An IAO charge is an atom's charge in our DFT code's intrinsic atomic orbitals.", "band_edges_eV": {"HSE06": {"GaN": {"valence": 0.0, "conduction": 3.21}, "amorphous Si₃N₄": {"valence": 0.53, "conduction": 4.98}}, "HISS": {"GaN": {"valence": 0.0, "conduction": 4.06}, "amorphous Si₃N₄": {"valence": 0.43, "conduction": 5.71}}, "TASK": {"GaN": {"valence": 0.0, "conduction": 3.11}, "amorphous Si₃N₄": {"valence": 0.61, "conduction": 5.12}}, "r²SCAN": {"GaN": {"valence": 0.0, "conduction": 2.36}, "amorphous Si₃N₄": {"valence": 0.59, "conduction": 4.15}}, "G₀W₀ from HSE06, in the bulk crystal, on HSE06's scale, with no like correction to the defect's levels": {"known_error": "G₀W₀'s edges aren't shown to be better than the hybrids'. It has no vertex terms or vibrations, its gap of Si is 1.41 eV, or 26% over the 1.12 measured at room temperature, and a start from r²SCAN made seven crystals' gaps 6 to 15% narrower.", "GaN": {"valence": -0.8, "conduction": 3.11}}}, "reaction_energy_at_mid-gap_eV": {"exchanging atoms with hcp Zn and α-Ga": {"HSE06": 0.47, "HISS": 0.45, "r²SCAN": 0.32}}, "effect on the gap of GaN": {"bare, it has a deep level in the gap; with the passivant, it is neutral across the gap": ["HSE06", "HISS", "r²SCAN"]}, "lowest_held_charges_as_the_Fermi_level_rises_through_that_gap": {"bare": {"HSE06": ["+1", "0", "−1"], "HISS": ["+1", "0", "−1"], "TASK": ["+1", "0", "−1"], "r²SCAN": ["+1", "0"]}, "passivated": {"HSE06": ["0"], "HISS": ["0"], "r²SCAN": ["0"]}}, "charge_transition_levels_eV": {"bare": {"+1/0": {"HSE06": 2.56, "HISS": 3.01, "TASK": 2.06, "r²SCAN": 1.88}, "0/−1": {"HSE06": 3.11, "HISS": 3.66, "TASK": 2.82, "r²SCAN": 2.49}}, "passivated": "No deep level was found."}, "agreement_of_the_functionals": {"all_give_the_reaction_with_the_elements_one_sign": true, "all_give_one_effect_on_the_gap": true}, "bare_at_mid-gap_in_HSE06": [{"charge": "+1", "net_spin_moment_mu_B": 0, "atoms": [{"atom": "Ga136", "bonds_angstrom": {"N121": 1.879, "N129": 1.882, "N122": 1.885}, "bond_angles_degrees": [118.2, 118.5, 119.7], "iao_charge": 0.92, "iao_charge_in_the_clean_stack": 0.68}], "largest_move_of_a_host_atom_angstrom": {"within 5 Å": 0.4, "beyond": 0.06}, "localised_orbitals": [{"eV": 3.47, "spin": "both", "filling": 0.0, "share_on_the_near_atoms": 0.51, "largest_shares": {"Ga136": 0.16, "N121": 0.06, "H186": 0.06, "N129": 0.05}}], "included_correction_for_periodic_images_eV": 0.11}], "passivated_in_HSE06": [{"charge": "0", "net_spin_moment_mu_B": 0, "atoms": [{"atom": "Zn293", "bonds_angstrom": {"N121": 1.955, "N129": 1.958, "N122": 1.96}, "bond_angles_degrees": [116.3, 117.4, 118.4], "iao_charge": 1.44}], "new_bonds_angstrom": {"N121–Zn293": 1.95, "N122–Zn293": 1.96, "N129–Zn293": 1.96}, "largest_move_of_a_host_atom_angstrom": {"within 5 Å": 0.14, "beyond": 0.07}, "included_correction_for_periodic_images_eV": 0.0, "near_atoms_angstrom": {"Zn293": [0.0, 0.0, 0.0], "N121": [1.39, -1.36, -0.24], "N129": [-1.85, -0.52, -0.39], "N122": [0.47, 1.88, -0.33], "N91": [0.01, -0.02, -2.92], "Ga106": [1.34, -1.32, -2.25], "Ga107": [0.46, 1.8, -2.32], "Ga114": [-1.79, -0.52, -2.34], "H186": [0.11, 0.83, 2.97], "Ga145": [-3.1, 0.82, 0.15], "Ga150": [-2.3, -2.22, 0.31], "Ga138": [2.22, 2.32, 0.36], "Ga137": [3.13, -0.78, 0.31], "Ga148": [-0.91, 3.14, 0.09], "Ga142": [0.99, -3.13, 0.46], "N135": [-0.86, -3.47, -0.23], "N124": [3.51, 1.01, -0.38]}}], "charges_tried_and_not_held_with_the_passivant": {"r²SCAN": {"+2": "a hole lay in the stack's own filled states, wholly or in part"}}, "run_times": ["r²SCAN relaxation in our DFT code, 5 runs (291 to 292 atoms): 60 to 221 s each on 16 vCPUs (AMD EPYC).", "search of the defect's forms with the learned potential PET-MAD, 2 runs (291 atoms): 193 to 258 s each on 16 vCPUs (AMD EPYC).", "r²SCAN single point with a search for lower states in our DFT code, 4 runs (291 to 292 atoms): 119 to 293 s each on 16 vCPUs (AMD EPYC).", "r²SCAN rough single points on the proposed forms in our DFT code, 3 runs (291 atoms): 67 to 171 s each on 16 vCPUs (AMD EPYC, Intel Xeon 6975P-C).", "HSE06 relaxation in our DFT code (292 atoms): 520 s on 16 vCPUs (AMD EPYC).", "HSE06 single point with a search for lower states in our DFT code (292 atoms): 599 s on 32 vCPUs (AMD EPYC).", "HSE06 relaxation in our DFT code, 3 runs (291 atoms): 17 to 29 s each on one H200.", "HSE06 single point with a search for lower states in our DFT code, 3 runs (291 atoms): 39 to 56 s each on one H200.", "HISS single point with a search for lower states in our DFT code, 3 runs (291 atoms): 54 to 72 s each on one H200.", "HISS single point with a search for lower states in our DFT code (292 atoms): 620 s on 32 vCPUs (AMD EPYC).", "TASK single point with a search for lower states in our DFT code, 4 runs (291 to 292 atoms): 135 to 216 s each on 16 vCPUs (AMD EPYC).", "r²SCAN relaxation in our DFT code, 3 runs (291 atoms): 13 to 22 s each on one H100.", "r²SCAN single point with a search for lower states in our DFT code (291 atoms): 12 s on one H100.", "HSE06 relaxation in our DFT code (291 atoms): 19 s on one H100.", "HSE06 single point with a search for lower states in our DFT code (291 atoms): 39 s on one H100.", "HISS single point with a search for lower states in our DFT code (291 atoms): 54 s on one H100."]}